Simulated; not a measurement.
{"formula": "C4H20B6N2O14", "space_group": "P-1", "property": "refractive index and optical absorption", "method": {"name": "r²SCAN+rVV10 by independent particles, moved to HSE06's gap, without excitons, local fields, phonons or spin–orbit coupling", "program": "dft", "known_error": "In our tests on three crystals of molecules or rare-gas atoms the refractive index was 6 to 9% too high, partly because their relaxed cells are denser than the measured ones."}, "notes": ["The onsets rest on HSE06's gap, which is too narrow in such crystals, and leave out excitons, which lower a real edge and so take back much of that error, or reverse it. In our two tests, that gap lay 0.3 and 0.4 eV above the measured edge of absorption.", "The remaining notes are on the crystal's structure and ground state.", "In a crystal of molecules, the gap in r²SCAN+rVV10 was typically 35 to 45% narrower than by G₀W₀ in our tests."], "values": {"refractive_index_at_long_wavelengths": 1.54, "electronic_permittivity": 2.36, "refractive_index_at_589_nm": 1.55, "refractive_index_at_589_nm_by_polarisation": {"at 52° from a": 1.5, "at 18° from c": 1.56, "at 31° from b": 1.58}, "birefringence_at_long_wavelengths": 0.07, "birefringence_at_589_nm": 0.072, "abbe_number": 87, "onset_of_direct_absorption_at_1_per_μm_eV": 8.18, "onset_above_band_gap_eV": 0.79, "onset_of_direct_absorption_at_10_per_μm_eV": 8.9, "direct_absorption_at_589_nm_per_μm": 0, "efficiency_of_an_ideal_solar_cell_0.5_μm_thick_by_direct_absorption_percent": 0.0}, "structure": {"cell": {"a": 5.677, "b": 6.302, "c": 11.583, "alpha": 92.17, "beta": 97.89, "gamma": 116.06}, "sites": [["C", "2i", 0.1008, 0.2515, 0.4951], ["C", "2i", 0.2569, 0.151, 0.5713], ["H", "2i", -0.0118, 0.6093, 0.0844], ["H", "2i", 0.0267, 0.7059, 0.456], ["H", "2i", 0.0542, 0.0479, 0.3416], ["H", "2i", 0.1741, 0.8406, 0.6561], ["H", "2i", 0.167, 0.5496, 0.7504], ["H", "2i", 0.2346, 0.4122, 0.4616], ["H", "2i", 0.2325, 0.8665, 0.2443], ["H", "2i", 0.3711, 0.2743, 0.6495], ["H", "2i", 0.3918, 0.1172, 0.5234], ["H", "2i", 0.3992, 0.0256, 0.8984], ["B", "2i", 0.2012, 0.4382, 0.1439], ["B", "2i", 0.3188, 0.204, 0.0156], ["B", "2i", 0.4412, 0.2213, 0.2353], ["O", "2i", 0.0823, 0.5846, 0.1567], ["O", "2i", 0.1973, 0.3518, 0.0306], ["O", "2i", 0.2862, 0.656, 0.7027], ["O", "2i", 0.308, 0.1268, 0.903], ["O", "2i", 0.3017, 0.0147, 0.2951], ["O", "2i", 0.311, 0.3797, 0.2391], ["O", "2i", 0.4374, 0.146, 0.1104], ["N", "2i", 0.071, 0.9223, 0.6075]], "relaxed_in": "r²SCAN+rVV10", "starting_structure": "a measured one from the Crystallography Open Database"}, "ground_state": {"method": "r²SCAN+rVV10", "program": "dft", "energy_above_hull_meV_per_atom": 44, "magnetic_order": "none"}, "notes_on_the_results": {"notes": ["Every transition is moved up by 1.37 eV, which makes the least direct gap 7.51 eV, as in HSE06. The band gap in HSE06 is 7.39 eV, and without phonons nothing is absorbed between the two.", "The transition across r²SCAN+rVV10's least direct gap, at Γ, is weak: its Kane energy 2|p|²/m is 0.04 eV, as a mean over polarisations. That is summed over the 2 transitions within about 0.03 eV of the lowest. The first transition at that point whose mean Kane energy is 1 eV or more lies 0.93 eV higher.", "Direct absorption that is under 1 per μm, but can still matter in a thick piece, begins at the least direct gap of 7.51 eV.", "Some polarisation reaches 1 per μm at 8.02 eV, and at 8.49 eV all of them do, a spread of 0.47 eV. The first polarisation lies at 22° from a and the last at 48° from b, 84° apart.", "Up to 15 eV, the mean ε₂, smoothed by 0.1 eV, has a peak of 2.0 at 10.8 eV."]}, "run_times": {"this_property": ["HSE06 single point with band energies (46 atoms, 18 k-points, bands at 6 k-points): 19 s on 16 vCPUs (AMD EPYC).", "r²SCAN+rVV10 single point with independent-particle optics (46 atoms, 60 k-points, 178 bands, k·p interpolation between the k-points): 43 s on 16 vCPUs (AMD EPYC).", "r²SCAN+rVV10 single point with independent-particle optics (46 atoms, 60 k-points, 1 k-point for the optics, 74 empty bands): 24 s on 16 vCPUs (AMD EPYC).", "Together these used 23 vCPU-minutes."]}}